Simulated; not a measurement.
{"formula": "Yb2Ru2O7", "space_group": "Fd-3m", "property": "plasma frequency and Fermi velocity", "method": {"name": "r²SCAN", "program": "The DFT code and BoltzTraP2 26.3.1", "known_error": "In our tests on 28 metals, its plasma frequencies missed the measured ones by 13% in the median and were mostly too high, most of all in the magnets Fe and FeSn, at 1.7 and 2.6 times the measured."}, "notes": ["BoltzTraP2 interpolated the bands from 343 irreducible k-points. The sums over the Fermi surface are at 300 K, without spin–orbit coupling, averaged over magnetic domains. The plasma frequency is Drude's, unscreened. All electrons are taken to have one mean free path λ, which isn't calculated. Correlations that make electrons heavier are left out.", "These are the figures of the magnetic order that is given, and can change much with that order.", "The remaining notes are on the crystal's structure and ground state.", "r²SCAN binds trivalent Yb too weakly, by about 0.6 eV for each Yb atom beyond its usual error, and divalent YbCl₂ by 0.4, in our tests against measurement. It also puts Yb's filled 4f levels too high, which narrows the gap of a compound of divalent Yb or closes it.", "The magnetic orders were compared without spin–orbit coupling, which is strong on Ru, and can change which is lowest.", "r²SCAN can give a metal moments that are too large, or that the real one lacks, and can choose the wrong order."], "caution": "The crystal's structure or ground state is in some doubt; see the notes after the results.", "structure": {"origin_choice": 2, "cell": {"a": 10.084}, "sites": [["Yb", "16c", 0, 0, 0], ["Ru", "16d", 0.5, 0.5, 0.5], ["O", "8a", 0.125, 0.125, 0.125], ["O", "48f", 0.4139, 0.125, 0.125]], "relaxed_in": "r²SCAN", "starting_structure": "a calculated one from the Materials Project"}, "values": {"plasma_frequency_eV": 0.84, "rms_fermi_velocity_1e5_m_per_s": 0.6, "resistivity_times_mean_free_path_1e-16_ohm_m2": 61.1}, "ground_state": {"method": "r²SCAN", "program": "dft", "energy_above_hull_meV_per_atom": 0, "magnetic_order": "antiferromagnetic", "kind_of_order_is_decided_in_this_method": false}, "notes_on_the_results": {"notes": ["On their own k-mesh, these sums have 0.88 states per eV and atom at the Fermi level.", "The remaining notes are on the crystal's structure and ground state.", "The magnetic order is undecided, since the lowest states are too close to rank with confidence.", "The magnetic order is in doubt, since the runs that ranked the orders may have filled the orbitals differently.", "In its magnetic order, a distortion shifts atoms by up to 0.02 Å, which is averaged out in the structure that is given.", "With an open 4f shell on Yb, the crystal may really have a gap: in our tests r²SCAN left none in NaYbS₂, to which HSE06 gave 2.2 eV."]}, "run_times": {"this_property": ["r²SCAN single point with band energies, 11 runs (22 atoms, 7×7×7 k-mesh, spin-polarised): from 19 min (bands at 64 k-points) to 31 min (bands at 343 k-points) on 16 vCPUs (AMD EPYC), summing to 4.7 h.", "r²SCAN single point with band energies, 3 runs (22 atoms, 7×7×7 k-mesh, spin-polarised): from 8.1 min (bands at 343 k-points) to 9.2 min (bands at 320 k-points) on 32 vCPUs (AMD EPYC), summing to 26 min.", "BoltzTraP2, band interpolation and Boltzmann transport, 3 runs (22 atoms): from 4 s (10 bands, 64 irreducible k-points) to 6 s (12 bands, 343 irreducible k-points) on 4 vCPUs, summing to 14 s.", "Together these used 88 vCPU-hours."]}}